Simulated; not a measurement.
{"formula": "Y2O3", "space_group": "Pnma", "property": "point defect", "of": {"defect": "Pr on Y's site", "site": ["Y", "4c", 0.1822, 0.25, 0.198]}, "method": {"name": "HSE06 supercell at one k-point, with the atoms held where r²SCAN left them after a search in PBEsol, and corrected for its size, with the 4f electrons of Pr held in the core, as many as Pr³⁺ has", "program": "VASP 6.6.1, with our DFT code for the band gap and the permittivities, and pydefect 0.10.1 for the correction", "known_error": "This sort of defect wasn't checked systematically, but donors' levels deeper than 0.1 eV were 0.3 eV from measured ones on average, and anion vacancies' 0.5 eV; any level at which the 4f shell of Pr gains or loses an electron is missing, and so is any charge that needs one."}, "notes": ["The 4f electrons of Pr are held in the core, so any band edge, level or trapping that they would bring is left out.", "An electron that might trap itself beside it wasn't sought. This Pr has no valence electron left to give once the defect's charge is 0, so at +2 the further holes are on the host's atoms. Only the nearest neighbours are listed, so longer bonds may be left out.", "The remaining notes are on the crystal's structure and ground state.", "The gap in r²SCAN is typically 20 to 30% too narrow, by our tests."], "caution": "Some of these results are doubtful; see the notes after them.", "values": {"host_band_gap_eV": 4.28, "stable_charges": null, "transition_levels": [{"charges": "+2/0", "above_valence_band_eV": null, "below_conduction_band_eV": null}]}, "structure": {"cell": {"a": 5.975, "b": 3.315, "c": 12.926}, "sites": [["Y", "4c", 0.1822, 0.25, 0.198], ["Y", "4c", 0.2594, 0.25, 0.9492], ["O", "4c", 0.0255, 0.25, 0.3916], ["O", "4c", 0.1287, 0.25, 0.7806], ["O", "4c", 0.3614, 0.25, 0.5631]], "relaxed_in": "r²SCAN", "starting_structure": "a calculated one from the Materials Cloud three-dimensional crystals database, as copied in the data set Massive Atomic Diversity"}, "ground_state": {"method": "r²SCAN", "program": "our DFT code", "energy_above_hull_meV_per_atom": 101, "magnetic_order": "none"}, "notes_on_the_results": {"notes": ["Charges from +2 to −2 were calculated, in a supercell of 120 atoms whose images lie 11.6 Å apart. There, at one mean-value k-point, away from Γ, VASP relaxed 17 defect structures with PBEsol, and then, with r²SCAN, the best at each charge that the defect held. A relaxation stops, often at its first step in the second functional, once it is predicted to gain under 4 meV more in the first or 8 meV in the second, and that gain is counted. One that runs out of steps may have up to 50 meV left. The size correction (after Kumagai and Oba) uses a static permittivity of 20 to 31 by axis. Of two sites it is on the one that is lowest at a charge of 0, by 0.35 eV in PBEsol. Its other charges were started only there, and on another site its levels may differ.", "VASP then ran HSE06 on three of the defect's structures and on the perfect cell, with the atoms held. Those are the states that were stable in r²SCAN or might become so, and the hybrid hasn't tested any other charge. The valence-band top is the perfect cell's highest level, moved by r²SCAN's step from its k-point to the true top, and the gap of 4.3 eV is HSE06's by our DFT code.", "The study in r²SCAN has these doubts. A hole traps itself beside it by 0.64 eV, and in the perfect crystal by 0.57 eV, so the defect hardly binds it, and the energy and levels at a charge of +1 aren't counted. Whether a charge more positive than 0 is stable isn't known, since that turns on an energy that this method can't give. The hybrid ran only on its structures, so a level beside a charge of +1 isn't settled here either.", "As the Fermi level rises through the gap, the defect's charge seems to go from +2 to 0. (+2/0) isn't settled, and came out 0.55 eV above the valence-band top and 3.72 eV below the conduction-band bottom. It takes more than one electron at once (negative U), and there the charge +1 lies 0.16 eV higher. No negative state was found to be stable in the gap.", "Counting from the valence-band top, the study from r²SCAN's energies, in the same gap, has (+2/+1) unsettled at 0.33 eV; (+1/0) at 0.64 eV. That study's energy at a charge of +1 isn't plain r²SCAN's, whose self-interaction tends to spread a carrier. The trapped hole's energy is taken from its orbital, as calculated in the same structure without that carrier. Not all of that study's levels are settled.", "At a charge of 0, it has 8 O at 2.39 to 2.62 Å, where Y had 8 O at 2.27 to 2.67 Å. At a charge of +2, it has 8 O at 2.38 to 2.64 Å, where Y had 8 O at 2.27 to 2.67 Å, and two O have formed a bond of 1.53 Å.", "At a charge of +2, HSE06 leaves a force of 1.1 eV/Å, net of any in the perfect cell, on an atom, so that state might gain up to some tenths of an eV by relaxing. With self-interaction taken out, the study in r²SCAN traps a hole 0.64 eV from the valence-band top, at a charge of +1. Methods can differ by half an eV or more on such a carrier, even on one structure.", "HSE06 often makes so wide a gap too narrow, by a few tenths of an eV or, in the widest, by over 2 eV, so levels may lie further from one edge or both than is given, and one just inside the true gap may be missed.", "The remaining notes are on the crystal's structure and ground state.", "The crystal lies 101 meV per atom above another structure of this formula, a measured one (COD 1513300) in space group Ia-3."]}, "run_times": {"this_property": ["Our DFT code, r²SCAN single point (20 atoms, 36 k-points): 11 s on 4 vCPUs (AMD EPYC).", "Our DFT code, HSE06 single point with band energies (20 atoms, 24 k-points, bands at 2 k-points): 54 s on 16 vCPUs (AMD EPYC).", "Our DFT code, r²SCAN single point with band energies (20 atoms, 135 k-points, bands at 4 k-points): 18 s on 4 vCPUs (AMD EPYC).", "Our DFT code, r²SCAN DFPT Γ-point phonons, permittivity and Born charges with their ground state (20 atoms, 36 k-points, further k-points of its own for the field's response): 48 s on 16 vCPUs (AMD EPYC).", "pydefect, finite-size charge corrections, 23 runs: 2 to 6 s each on 4 vCPUs (AMD EPYC), summing to 65 s.", "Its runs, timed or not, include those on the perfect crystal, and the semilocal search for the defect's structures."]}}